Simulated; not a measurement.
{"formula": "Ra2DyCu2CoO7", "space_group": "Pmmm", "property": "relaxed structure and formation energy", "method": {"name": "r²SCAN+U (U = 2.3 eV on Co)", "program": "our DFT code", "known_error": "On oxides and halides with a U in our tests, it missed measured formation enthalpies by 0.03 eV per atom and volumes by 1% on average."}, "notes": ["DFT took every step of the relaxation. No distortion of lower symmetry was looked for, except any that an order of spins or orbitals brings, so the crystal may be unstable against one.", "The hull is built from a list of measured and predicted phases of these elements, in the same method. Most of those were relaxed by a learned potential and then loosely by DFT, which in a few left the potential's cell as it was.", "The energies of the metals with a U, and of O₂, F₂ and Cl₂, each have a shift that is fitted to measured formation enthalpies.", "A label such as O1 counts that element's sites, in the structure's order.", "Our list of phases has no other structure of this formula, so none was compared.", "Nearly all the compounds of Ra from which the hull is built are copies of like elements' compounds, so a missing competing phase is likelier than usual.", "Dy is calculated as trivalent, with its 4f electrons held in the core, so their moment and levels are left out. Its PAW file is pslibrary's, regenerated with an added f projector that was set by agreement with VASP.", "Holding 4f in the core leaves false steps in formation energy from one lanthanide to the next. In our tests against measurement, and relative to La₂O₃, the sesquioxides in plain r²SCAN are bound too weakly by 0.4 eV for each Pr, 0.25 for Nd and 0.1 for Sm, and too strongly by up to 0.1 for Tb to Er and 0.2 for Tm. Gd's and Lu's, with 4f in the valence, are 0.15 and 0.2 too weak on that scale. The steps are smaller in alloys. The energy above the hull mostly cancels these steps. r²SCAN binds monovalent Cu in oxides too weakly against divalent Cu and the metal, by about 0.1 eV for each Cu atom in our test against measurement. So it makes Cu₂O unstable against CuO and Cu, though the real one is stable. A frozen 4f shell overstates the lanthanides' contraction. In our r²SCAN tests against measured cells, insulators' volumes were typically 2% too large with Pr or Nd and 1 to 2% too small with Dy to Tm, against 0.5% too large with Y, La or Lu.", "Radium has no stable isotope, so this crystal is radioactive.", "Its gap is called direct or indirect in the zone of the magnetic cell, which is twice as large as the crystal's primitive cell and folds its bands.", "r²SCAN+U can choose the wrong magnetic order, or give one to a crystal that really has none."], "caution": "Some of these results are doubtful; see the notes after them.", "structure": {"cell": {"a": 3.877, "b": 3.877, "c": 12.102}, "sites": [["Ra", "2q", 0, 0, 0.3118], ["Dy", "1a", 0, 0, 0], ["Cu", "2t", 0.5, 0.5, 0.1288], ["Co", "1h", 0.5, 0.5, 0.5], ["O", "1d", 0.5, 0, 0.5], ["O", "2r", 0, 0.5, 0.1173], ["O", "2s", 0.5, 0, 0.1166], ["O", "2t", 0.5, 0.5, 0.3516]], "relaxed_in": "r²SCAN+U (U = 2.3 eV on Co)", "before_relaxation": {"source": "a guess, made by putting other elements into another crystal's structure, with its cell estimated from like compounds, by learned potentials and a fit to DFT's volumes", "space_group": "Pmmm", "cell": {"a": 3.867, "b": 3.904, "c": 11.846}, "sites": [["Ra", "2q", 0, 0, 0.3161], ["Dy", "1a", 0, 0, 0], ["Cu", "2t", 0.5, 0.5, 0.1396], ["Co", "1h", 0.5, 0.5, 0.5], ["O", "1d", 0.5, 0, 0.5], ["O", "2r", 0, 0.5, 0.1209], ["O", "2s", 0.5, 0, 0.1213], ["O", "2t", 0.5, 0.5, 0.3477]]}}, "values": {"formation_energy_eV_per_atom": -2.124, "energy_above_hull_meV_per_atom": 28, "band_gap_eV": 0.34, "gap_is_direct": false, "least_direct_gap_eV": 0.47, "density_g_per_cm3": 8.33, "volume_Å3_per_atom": 13.99, "magnetic_order_without_4f_moments": "antiferromagnetic", "kind_of_order_is_decided_in_this_method": true, "net_moment_without_4f_moments_μB_per_formula_unit": 0.0, "dimensions_of_bonding": 3, "is_polar": false, "nearest_neighbours_Å": {"Co–O": 1.8, "Cu–O": 1.94, "Dy–O": 2.4, "Ra–O": 2.78}, "neighbours": {"Ra": "10 O at 2.78 to 3.06 Å", "Dy": "8 O at 2.40 Å [DyO₈ cube]", "Cu": "5 O (4 at 1.94 and 1 at 2.70 Å) [CuO₄ square]", "Co": "4 O (2 at 1.80 and 2 at 1.94 Å) [CoO₄ square]", "O1": "2 Co at 1.94 Å (180° apart) and 4 Ra at 2.99 Å", "O2 and O3": "2 Cu at 1.94 Å (171 to 172° apart), 2 Dy at 2.40 Å and 2 Ra at 3.05 to 3.06 Å", "O4": "1 Co at 1.80 Å, 1 Cu at 2.70 Å and 4 Ra at 2.78 Å"}, "shortest_distances_of_other_pairs_Å": {"Cu–Cu": 3.12, "Dy–Cu": 3.15, "Ra–Cu": 3.52, "Ra–Co": 3.56, "Ra–Dy": 3.77, "Ra–Ra": 3.88, "Dy–Dy": 3.88, "Co–Co": 3.88}, "lowest_mixture_of_other_formulas": [{"formula": "RaCuO2", "space_group": "Cmcm", "share_of_atoms": 0.369, "formation_energy_eV_per_atom": -1.824, "structure_is_by_analogy": true}, {"formula": "RaDy2CuO5", "space_group": "Pnma", "share_of_atoms": 0.346, "formation_energy_eV_per_atom": -3.054, "structure_is_by_analogy": true}, {"formula": "Co3O4", "space_group": "Fd-3m", "share_of_atoms": 0.162, "formation_energy_eV_per_atom": -1.309, "structure_is_from": "the Materials Project"}, {"formula": "Ra2Cu3O6", "space_group": "P2/m", "share_of_atoms": 0.085, "formation_energy_eV_per_atom": -1.62, "structure_is_by_analogy": true}, {"formula": "RaCoO3", "space_group": "P6_3/mmc", "share_of_atoms": 0.038, "formation_energy_eV_per_atom": -1.898, "structure_is_by_analogy": true}], "energy_above_that_mixture_meV_per_atom": 28}, "notes_on_the_results": {"notes": ["Through its 10 O, Ra shares faces with 4 Ra, 1 Dy and 4 Cu, edges with 1 Ra and 4 Co, and corners with 6 Ra and 4 Dy. Through its 8 O, Dy shares faces with 2 Ra, edges with 4 Dy and 8 Cu, and corners with 8 Ra. Through its 5 O, Cu shares faces with 4 Ra, edges with 4 Dy, and corners with 4 Cu (Cu–O–Cu 171 to 172°) and 1 Co. Through its 4 O, Co shares edges with 8 Ra, and corners with 2 Cu and 2 Co (Co–O–Co 180°).", "The formation energy is relative to bcc Ra, hcp Dy (taken without spin, though weak 5d moments would lower that metal by about 20 meV per atom in r²SCAN with 4f frozen), fcc Cu, Co's fitted energy and O₂'s fitted energy.", "The relaxed crystal is itself among the listed phases, one built by analogy with a form of Ba₂DyCu₂CoO₇.", "Occupations of the d shells' natural orbitals, out of 1 for each spin, with U = 2.3 eV on Co: Co, majority 1.00 × 3, 0.96, 0.58 and minority 1.00, 0.94, 0.41, 0.17, 0.16.", "The electrons with a U may settle in several states, and this is the lowest that a search found in this cell. The orbitals with a U have less symmetry than the starting structure, and the atoms were free to follow.", "Its bands and formation energy have no values with spin–orbit coupling, since VASP, which has to add it for this crystal, doesn't find our DFT code's moments in r²SCAN+U.", "The crystal has moments on Cu, which has no U, and in our tests on such compounds the gap in r²SCAN+U was typically a third of HSE06's."]}, "run_times": {"relaxation_and_ground_state": ["Our DFT code, r²SCAN+U single point, 10 runs: from 41 s (13 atoms, 112 k-points, light settings) to 2.1 min (13 atoms, 112 k-points, spin-polarised, light settings) on 4 vCPUs (Intel Xeon), summing to 15 min.", "Our DFT code, r²SCAN+U single point, 14 runs (26 atoms, 56 k-points, spin-polarised, light settings): 19 s to 2.7 min each on 16 vCPUs, summing to 13 min.", "Our DFT code, r²SCAN+U search for the lowest filling of the orbitals, 2 runs (spin-polarised, light settings): 77 s (26 atoms, 9 k-points) and 3.1 min (13 atoms, 12 k-points) on 4 vCPUs (Intel Xeon).", "Our DFT code, r²SCAN+U relaxation, with its SCF unconverged (13 atoms, 200 k-points, spin-polarised, 5 steps): 9.3 min on 16 vCPUs (Intel Xeon).", "Our DFT code, r²SCAN+U relaxation, 7 runs (spin-polarised): from 8.8 min (13 atoms, 196 k-points, 11 steps) to 21 min (26 atoms, 120 k-points, 14 steps) on 16 vCPUs, summing to 99 min.", "Our DFT code, r²SCAN+U single point with band energies, 3 runs (26 atoms, 120 k-points, spin-polarised): from 3.4 min (bands at 32 k-points) to 4.3 min (bands at 30 k-points) on 16 vCPUs (Intel Xeon), summing to 12 min."]}}